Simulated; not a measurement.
{"formula": "BaPd2S4", "space_group": "P2_1/m", "property": "Seebeck coefficient against doping and temperature", "of": {"carriers": "holes"}, "method": {"name": "Boltzmann equation at a constant relaxation time, on HSE06's bands with spin–orbit coupling", "program": "The DFT code and BoltzTraP2 26.3.1", "known_error": "In our only tests with gaps over 1 eV in r²SCAN, on three oxides and TiCoSb, whose gaps reach 2.2 eV, it fell short of all 14 measured coefficients, typically by a third. Our tests had bands that were fitted to HSE06's levels at fewer k-points."}, "notes": ["Each mass is that of one parabolic band with as many holes and the same conductivity or Seebeck coefficient.", "The values without an axis are for grains of all orientations side by side. In so low a symmetry the axes are the conductivity's principal ones, which are found anew at each doping and temperature.", "While one sign of carrier conducts, the coefficient depends on how the relaxation time changes with energy, and not on its length. The second set of values has scattering in proportion to the density of states, which in doped crystals missed measurements by more, nearly always falling short, and sometimes had the wrong sign.", "The highest power factor is sought among the dopings of 10¹⁷ to 10²¹ per cm³ that give the coefficient the carriers' own sign, and leave the Fermi level within 0.5 eV of the gap.", "Doping only moves the Fermi level in the static crystal's bands, which is crude at 10²¹ per cm³. Phonon drag and polarons are left out, and whether the crystal can be so doped or so heated isn't calculated."], "values": {"net_doping_per_cm3": [1e+18, 1e+19, 1e+20, 1e+21], "seebeck_coefficient_microvolt_per_K": {"300 K": [663, 464, 267, 88], "600 K": [732, 534, 336, 145], "900 K": [772, 574, 375, 181]}, "seebeck_coefficient_with_scattering_by_density_of_states_microvolt_per_K": {"300 K": [643, 444, 246, 55], "600 K": [695, 497, 298, 100], "900 K": [730, 532, 333, 136]}, "seebeck_coefficient_by_axis_microvolt_per_K": {"best conducting": {"300 K": [657, 459, 262, 81], "600 K": [721, 523, 325, 132], "900 K": [756, 558, 360, 164]}, "second": {"300 K": [670, 472, 274, 95], "600 K": [750, 551, 354, 167], "900 K": [796, 598, 400, 208]}, "third": {"300 K": [674, 475, 277, 97], "600 K": [745, 547, 349, 156], "900 K": [782, 584, 386, 189]}}, "conductivity_over_relaxation_time_1e18_per_ohm_m_s": {"300 K": [0.014, 0.14, 1.4, 14], "600 K": [0.013, 0.13, 1.3, 12], "900 K": [0.011, 0.11, 1.1, 9.7]}, "conductivity_over_relaxation_time_by_axis_1e18_per_ohm_m_s": {"best conducting": {"300 K": [0.027, 0.27, 2.6, 24], "600 K": [0.023, 0.23, 2.2, 20], "900 K": [0.018, 0.17, 1.7, 15]}, "second": {"300 K": [0.0088, 0.088, 0.89, 9.2], "600 K": [0.0087, 0.087, 0.87, 8.5], "900 K": [0.008, 0.08, 0.8, 7.6]}, "third": {"300 K": [0.0078, 0.078, 0.79, 8.2], "600 K": [0.0077, 0.077, 0.77, 7.4], "900 K": [0.0068, 0.068, 0.67, 6.3]}}, "undoped_seebeck_coefficient_microvolt_per_K": {"900 K": -485}, "undoped_seebeck_coefficient_with_scattering_by_density_of_states_microvolt_per_K": {"900 K": -941}, "undoped_seebeck_coefficient_by_axis_microvolt_per_K": {"best conducting": {"900 K": -541}, "second": {"900 K": -476}, "third": {"900 K": -351}}, "undoped_conductivity_over_relaxation_time_1e18_per_ohm_m_s": {"900 K": 0.00016}, "undoped_conductivity_over_relaxation_time_by_axis_1e18_per_ohm_m_s": {"best conducting": {"900 K": 0.00026}, "second": {"900 K": 0.00012}, "third": {"900 K": 0.0001}}, "undoped_carriers_of_each_sign_per_cm3": {"900 K": 3900000000000000.0}, "fermi_level_below_the_valence_band_top_eV": {"300 K": [-0.14, -0.08, -0.02, 0.08], "600 K": [-0.33, -0.21, -0.09, 0.06], "900 K": [-0.55, -0.37, -0.19, 0.01]}, "conductivity_mass_in_electron_masses": {"300 K": [2.0, 2.0, 2.0, 2.0], "600 K": [2.2, 2.2, 2.2, 2.4], "900 K": [2.6, 2.6, 2.6, 2.9]}, "seebeck_mass_in_electron_masses": {"300 K": [3.7, 3.7, 3.6, 3.1], "600 K": [3.2, 3.2, 3.2, 2.9], "900 K": [2.9, 2.9, 2.9, 2.7]}, "highest_power_factor_over_relaxation_time_1e10_W_per_m_K2_s": {"300 K": 13, "600 K": 26, "900 K": 32}, "doping_at_that_power_factor_per_cm3": {"300 K": 4e+20, "600 K": 7e+20, "900 K": 1e+21}, "seebeck_coefficient_at_that_power_factor_microvolt_per_K": {"300 K": 159, "600 K": 172, "900 K": 184}, "gap_of_these_bands_eV": 1.78}, "structure": {"cell": {"a": 6.753, "b": 6.82, "c": 7.269, "beta": 110.05}, "sites": [["Ba", "2e", 0.285, 0.25, 0.4945], ["Pd", "2a", 0, 0, 0], ["Pd", "2e", 0.517, 0.25, 0.0109], ["S", "2e", 0.0263, 0.25, 0.7876], ["S", "2e", 0.7964, 0.25, 0.5094], ["S", "4f", 0.3675, 0.0046, 0.1443]], "relaxed_in": "r²SCAN", "starting_structure": "a calculated one from the Materials Project"}, "ground_state": {"method": "r²SCAN", "program": "dft", "energy_above_hull_meV_per_atom": 0, "magnetic_order": "none"}, "notes_on_the_results": {"notes": ["HSE06's levels were calculated at every k-point. A rough fit to them, from r²SCAN's bands, served only to choose the first of those k-points.", "The bands have a gap of 1.78 eV, against a gap of 1.07 eV in r²SCAN with spin–orbit coupling.", "Within 0.3 eV of their top, the valence bands have maxima at the zone-boundary point k = (0.5, 0, 0) (one valley), at the zone-boundary point k = (0.5, 0, 0) (one valley, 0.14 eV lower) and at Γ (one valley, 0.21 eV lower). Here k is in the reciprocal axes of the conventional cell. Valleys with a barrier of under 15 meV between them count as one. Where two bands cross, the interpolation can make the crossing look like a valley.", "The sums count the calculated bands' states within 1.2 eV of the band edges, with BoltzTraP2's limit on the Fermi function's argument (fd._FD_XMAX) set to 60. For the second set, our script finds the mean squared velocity at each energy in bins of 0.005 meV, on up to eight randomly shifted k-meshes.", "BoltzTraP2 interpolated the bands from 255 k-points that symmetry leaves distinct, and misses further points near the edges by about 1 meV. As a check, the sums were repeated with those further points in the interpolation, with other random shifts. That changes the given tables of Seebeck coefficients and conductivities by 1% or less, with a coefficient's size taken as at least 86 μV/K and at most 500.", "The undoped values hang on the gap, and the coefficient above all on the assumption that electrons and holes have the same relaxation time. At 900 K they hold only for a perfect crystal, since a real one's defects can outnumber so few carriers. At 300 and 600 K so few carriers cross the gap that they aren't given.", "The remaining notes are on the crystal's structure and ground state.", "At its size, the gap in r²SCAN is typically 20 to 40% too narrow, by our tests, and can be under half the real one."]}, "run_times": {"this_property": ["r²SCAN+SOC single point with band energies, 6 runs (14 atoms, 36 k-points): from 9 s (bands at 8 k-points) to 65 s (bands at 107 k-points) on 16 vCPUs (AMD EPYC), summing to 3.2 min.", "Gaussian-process model of a hybrid's correction to the bands, 4 runs: 2 s each on 4 vCPUs (Intel Xeon), summing to 8 s.", "HSE06+SOC single point with band energies, 4 runs (14 atoms, 18 k-points, light settings): from 66 s (bands at 12 k-points) to 82 s (bands at 9 k-points) on 32 vCPUs (AMD EPYC), summing to 4.9 min.", "HSE06+SOC single point with band energies, 4 runs (14 atoms, 18 k-points, light settings): from 7.2 min to 14 min (both of those: bands at 74 k-points) on 32 vCPUs (Intel Xeon), summing to 47 min.", "BoltzTraP2, band interpolation and Boltzmann transport, 2 runs (14 atoms, 12 bands): 13 s (255 irreducible k-points) and 15 s (295 irreducible k-points) on 4 vCPUs (AMD EPYC).", "BoltzTraP2, band interpolation and search for valleys (14 atoms, 12 bands, 255 irreducible k-points): 4 s on 4 vCPUs (AMD EPYC).", "Together these used 28 vCPU-hours."]}}